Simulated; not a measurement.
{"formula": "ScAu", "space_group": "Pm-3m", "property": "relaxed structure and ground state", "method": {"name": "PBEsol", "program": "dft", "in_general": "The crystal is relaxed with density functional theory in a plane-wave PAW code, using PBEsol, a GGA functional, with spin. DFT starts from a learned potential's guess (PET-MAD or PET-OMat) where that lies near the starting structure, and from the starting structure too where the guess goes far. A few collinear magnetic orders are tried wherever a moment survives, and the relaxation keeps the starting symmetry unless such an order lowers it. All this is at 0 K, for perfectly ordered crystals, without zero-point energy, spin–orbit coupling, a Hubbard U or long-range dispersion forces."}, "structure": {"cell": {"a": 3.356}, "sites": [["Sc", "1a", 0, 0, 0], ["Au", "1b", 0.5, 0.5, 0.5]], "relaxed_in": "PBEsol", "starting_structure": "a measured one from the Crystallography Open Database", "before_relaxation": {"space_group": "Pm-3m", "cell": {"a": 3.37}, "sites": [["Sc", "1a", 0, 0, 0], ["Au", "1b", 0.5, 0.5, 0.5]]}}, "values": {"volume_Å3_per_atom": 18.9, "density_g_per_cm3": 10.63, "formation_energy_eV_per_atom": -0.828, "band_gap_eV": 0.0, "magnetic_order": "none"}, "measured": ["Measured at an unlisted temperature: a = 3.370 Å (Transactions of the Metallurgical Society of AIME 224, 1082, 1962; COD 1510291). The relaxed volume is 1.2% smaller."], "notes_on_the_results": {"notes": ["Relaxed ScAu: space group Pm-3m, 2 atoms in the primitive cell, 18.90 Å³ per atom, 10.63 g/cm³", "Neighbours: Sc has 8 Au at 2.91 Å and 6 Sc at 3.36 Å. Au has 8 Sc at 2.91 Å and 6 Au at 3.36 Å.", "Formation energy: −0.828 eV per atom, from hcp Sc (space group P6_3/mmc) and fcc Au (space group Fm-3m).", "Magnetism: no moments. No lower state came from starting with parallel or opposed spins.", "Band gap (PBEsol): none, so it is a metal. The density of states at the Fermi level, averaged over about 0.1 eV, is 0.74 per eV per atom."]}, "run_times": {"this_calculation": ["PBEsol single point, 12 runs: from 1 s (2 atoms, 256 k-points, spin-polarised) to 7 s (4 atoms, 1,024 k-points, spin-polarised, light settings) on 4 vCPUs (AMD EPYC), summing to 36 s.", "PBEsol relaxation, 2 runs (2 atoms): 4 s (2,916 k-points, 5 steps) and 6 s (5,488 k-points, 4 steps) on 4 vCPUs (AMD EPYC).", "PBEsol single point with band energies (2 atoms, 1,372 k-points, bands at 204 k-points): 2 s on 4 vCPUs (AMD EPYC).", "Together these used 3.2 vCPU-minutes."]}}